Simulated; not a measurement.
{"formula": "Nb2W3Mo2", "space_group": "C2/m", "property": "Bader charges", "method": {"name": "r²SCAN, with Bader's analysis of the density", "program": "our DFT code", "known_error": "In our tests on over 100 crystals, our DFT code's and VASP's mean charges of an element differed by 0.01 e in the median, and by about 0.3 e at most, in perchlorates, where our DFT code's match a calculation with all the electrons."}, "notes": ["Sites are numbered by element in the order of the structure's list, and are given only where an element's atoms differ by 0.05 e or more.", "A Bader charge is not an oxidation state: in a salt it's usually smaller, and in an alloy it also counts how the atoms share the space.", "Our own script averages the atoms' charges, and gives any maximum of the density on a bond between two like atoms of a non-metal or metalloid to those atoms.", "Electrons between the atoms, as in an electride, count as an atom's unless the density has a maximum there.", "The values leave out spin–orbit coupling."], "caution": "The crystal's structure or ground state is in some doubt; see the notes after the results.", "values": {"mean_charges_e": {"Nb": 0.7, "W": -0.3, "Mo": -0.25}, "charges_of_unlike_sites_e": {"W1": -0.35, "W2": -0.28}, "mean_basin_volumes_Å3": {"Nb": 14.2, "W": 17.5, "Mo": 16.7}}, "structure": {"cell": {"a": 10.133, "b": 3.192, "c": 7.144, "beta": 98.11}, "sites": [["Nb", "4i", 0.4299, 0, 0.2864], ["W", "2a", 0, 0, 0], ["W", "4i", 0.2877, 0, 0.8588], ["Mo", "4i", 0.1467, 0, 0.4276]], "relaxed_in": "r²SCAN", "starting_structure": "a calculated one from the Alexandria database"}, "ground_state": {"method": "r²SCAN", "program": "our DFT code", "energy_above_hull_meV_per_atom": 18, "magnetic_order": "none"}, "notes_on_the_results": {"notes": ["The remaining notes are on the crystal's structure and ground state.", "Another structure of this formula, one from Alexandria in space group R-3m, lies 16 meV per atom below the crystal."]}, "run_times": {"this_property": ["Our DFT code, r²SCAN single point with Bader charges (7 atoms, 864 k-points): 16 s on 16 vCPUs (AMD EPYC)."]}}